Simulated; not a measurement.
{"what": "The least recoil energy that knocks TiO off a surface, as in sputtering and in the ion step of plasma atomic layer etching", "surface": "bare TiN(100), then modified (N replaced by 2 O: 1 in the cell, or 1.4 per nm²)", "kick": "It's given to the group TiO, led by its Ti, with ligands that it shared with its neighbours, along the outward normal. All its atoms get the same velocity, whereas a real collision usually hits one. Of a recoil of the Ti alone, only 75% would be the motion of the group as a whole, so its threshold could be quite different.", "series": "Other records change the material, its ending, the modifier, its coverage, the kicked atoms or the angle.", "method": "Born–Oppenheimer molecular dynamics in plane-wave PAW DFT, with r²SCAN in VASP, a cutoff of 400 eV and no dipole correction. It has a shifted 2×2 mesh, Gaussian smearing of 0.2 eV, whose free energy it follows, and the PAW files N, O and Ti_pv.", "search": "The kicked atoms are given one common velocity, and the rest start still, at 0 K. Velocity Verlet moves them on VASP's forces, with no thermostat and a time step that keeps each move under about 0.1 Å. As bonds stretch, the electrons are solved again from spin-polarised starts, and a lower state is taken. A trial near the threshold then goes back to about where that state became the lower. The energy that it still gains is added to the outward motion of the kicked atoms and their ligands. A trial ends once the leading atom has turned back, or has come clear, with whatever it carries, by 2.5 Å more than the covalent radii's sum and at least 4 Å, or by 0.8 Å less once it's over the whole slab and pulled by under 0.2 eV/Å. One that does neither in 1.6 ps or 700 steps, or that nears the slab's next image, counts as not leaving. One that is clear counts as leaving if it has energy to spare. That is its kinetic energy along the normal, less the binding that remains and the numerical drift of the total energy, of which a hot molecule, or one with atoms that weren't kicked, is charged only its rise's share. The binding comes from the slab and the fragment calculated apart, each neutral and as it stands. Kicks are tried until one that takes it off and one that doesn't lie within 6%. That assumes that a stronger kick never does less, which can fail where the atom runs into others or can take them with it. Where that seemed likely, a weaker kick was tried too.", "limits": "This is one site and one direction, and counts only the first flight. What leaves is taken to be neutral, and the electrons stay in their lowest state that was found. Their total spin is free to change, which a real flight may be too quick for, and would then cost more. There are no vibrations, which would spread the threshold, and no spin–orbit coupling, which would lower it for a heavy open-shell atom. It isn't the ion energy at which sputtering begins, since an ion passes on only part of its energy, and that has to be turned outwards.", "check_against_measurements": "Three thresholds in r²SCAN were checked against electron-beam damage. A threshold's largest part is the energy to free an atom, which was checked by 24 elements' cohesive energies, without zero-point or spin–orbit terms. In r²SCAN those are a mean of 0.36 eV (6%) off, and the differences between elements 0.51 eV (25%), of which 94% have the right sign. The three thresholds meet the marks that were set beforehand, and those differences miss theirs, of 20%. Neither check has a surface of this sort, so it's unchecked.", "slab": "Ti₃₂N₃₁O₂, over 71 Å². The slab was cut from the bulk crystal, with 4 atomic layers. The lowest 2 are held at the bulk's places. The modified layer is the lowest, in r²SCAN+rVV10 in our DFT code, of those that learned potentials proposed after 5,411 trial structures. A plasma leaves a layer that is less ordered, and often thicker. Its lattice is r²SCAN+rVV10's, from our DFT code. Its free atoms were relaxed in r²SCAN in VASP, to a largest force of 0.03 eV/Å.", "threshold_in_r²SCAN": {"eV": 12.1, "between_eV": [11.8, 12.45], "found": "as the middle of those two kicks, to within 2.7%", "the_Ti_leaves_just_above_it_as": "TiO", "ratio_to_the_frozen_removal_energy": 0.92}, "the_kicked_atoms": {"about": "In r²SCAN, before the kick. Bonds are judged by distance, up to 1.25 times the covalent radii's sum, but none is counted between a compound's cations, and only one for an H on a non-metal. Bader's charges scatter by about 0.1 e between like atoms.", "kicked_mass_Da": 63.9, "depth_of_the_Ti_under_the_highest_atom_Å": 2.24, "bonds_to_the_rest_Å": {"Ti–N": [2.02, 2.02, 2.09, 2.09], "O–Ti": [2.13, 2.21, 2.22, 2.22]}, "bonds_within_the_group_Å": {"Ti–O": [2.21]}, "Bader_charges_e": {"the_kicked_Ti": 1.82, "the_whole_group": 0.43, "mean_of_the_atoms_that_hold_it": {"N": -1.73, "Ti": 1.83}}}, "frozen_removal_energy": {"about": "The energy to take the kicked atoms far away with every atom frozen, theirs and the slab's, as single points on the r²SCAN structure. The slab and the free atoms are each neutral, and each the lowest that a few starting spins led to. The other methods start from r²SCAN's electronic states, and only rVV10 has long-range dispersion. Nothing relaxes, so it's more than a desorption energy.", "eV": {"r²SCAN": 13.16, "r²SCAN+rVV10": 13.58, "PBEsol": 13.86, "RPBE": 11.44}, "the_methods": "agree that it costs energy", "spread_eV": 2.42, "spread_%_of_r²SCAN's": 18.4, "moments_in_r²SCAN_μB": {"free TiO": 2, "the slab that is left": 0.06}}, "trials_in_r²SCAN": [{"kick_eV": 11.8, "outcome": "the Ti turned back", "after_fs": 263, "steps_calculated": 105, "highest_rise_of_the_group's_centre_Å": 3.91, "drift_of_the_total_energy_%_of_the_kick": 3.0}, {"kick_eV": 12.45, "outcome": "TiO leaves", "after_fs": 203, "steps_calculated": 85, "highest_rise_of_the_group's_centre_Å": 4.62, "kinetic_energy_along_the_normal_eV": 0.26, "binding_that_remains_eV": 0.2, "spare_eV": 0.07, "gained_by_changes_of_spin_state_eV": 0.07, "drift_of_the_total_energy_%_of_the_kick": -0.1}, {"kick_eV": 13.13, "outcome": "TiO leaves", "after_fs": 191, "steps_calculated": 85, "highest_rise_of_the_group's_centre_Å": 5.26, "drift_of_the_total_energy_%_of_the_kick": 2.0}, {"kick_eV": 18.73, "outcome": "TiO leaves", "after_fs": 99, "steps_calculated": 66, "highest_rise_of_the_group's_centre_Å": 5.18, "drift_of_the_total_energy_%_of_the_kick": 1.0}], "the_slowest_flight_that_left": {"about": "In r²SCAN, after the kick of 12.45 eV. The rise, the kinetic energy and the pull are along the normal, for the centre of mass of the kicked atoms with any ligands that hung on them, less any that have broken away. Their moment is that within the PAW spheres, which hold only part of it.", "columns": ["fs", "rise_Å", "kinetic_energy_eV", "the_cell's_potential_energy_eV", "pull_back_eV_per_Å", "moment_μB"], "rows": [[8.82, 0.53, 10.81, 1.62, 3.72, 0.76], [18.4, 1.04, 8.44, 3.63, 5.45, 1.04], [29.06, 1.53, 5.63, 5.51, 5.71, 1.2], [42.02, 2.0, 3.49, 7.34, 3.02, 1.08], [60.04, 2.53, 2.28, 8.72, 2.17, 1.41], [82.49, 3.04, 1.23, 9.66, 1.46, 1.42], [110.07, 3.51, 0.82, 10.41, 0.85, 1.29], [145.52, 4.01, 0.53, 11.13, 0.63, 1.24], [192.21, 4.52, 0.29, 10.33, 0.4, 1.16]], "hardest_pull_eV_per_Å": 5.86, "at_a_rise_of_Å": 1.37, "as_TiO_comes_clear": {"angle_from_the_normal_deg": 11, "kinetic_energy_of_its_sideways_motion_eV": 0.01, "kinetic_energy_of_its_rotation_and_vibration_eV": 0.31, "kinetic_energy_of_the_slab_eV": 1.43, "largest_move_of_an_atom_of_the_slab_Å": 1.1}}, "tests_of_the_method": {"The frozen removal energy in r²SCAN on a shifted 4×4 mesh": {"eV": 13.29, "difference_eV": 0.13, "difference_%": 1.0}}, "structure": {"about": "In Å, with atoms counted from 0.", "cell": [[8.449, 0.0, 0.0], [0.0, 8.449, 0.0], [0.0, 0.0, 22.5]], "symbols": ["Ti", "Ti", "Ti", "Ti", "Ti", "Ti", "Ti", "Ti", "N", "N", "N", "N", "N", "N", "N", "N", "Ti", "Ti", "Ti", "Ti", "Ti", "Ti", "Ti", "Ti", "N", "N", "N", "N", "N", "N", "N", "N", "Ti", "Ti", "Ti", "Ti", "Ti", "Ti", "Ti", "Ti", "N", "N", "N", "N", "N", "N", "N", "N", "Ti", "Ti", "Ti", "Ti", "Ti", "Ti", "Ti", "Ti", "N", "N", "N", "N", "N", "N", "N", "O", "O"], "positions": [[2.112, 4.224, 2.0], [4.224, 6.336, 2.0], [2.112, 0.0, 2.0], [4.224, 2.112, 2.0], [6.336, 4.224, 2.0], [0.0, 6.336, 2.0], [6.336, 0.0, 2.0], [0.0, 2.112, 2.0], [4.224, 4.224, 2.0], [6.336, 6.336, 2.0], [4.224, 0.0, 2.0], [6.336, 2.112, 2.0], [0.0, 4.224, 2.0], [2.112, 6.336, 2.0], [0.0, 0.0, 2.0], [2.112, 2.112, 2.0], [4.224, 4.224, 4.112], [6.336, 6.336, 4.112], [4.224, 0.0, 4.112], [6.336, 2.112, 4.112], [0.0, 4.224, 4.112], [2.112, 6.336, 4.112], [0.0, 0.0, 4.112], [2.112, 2.112, 4.112], [6.336, 4.224, 4.112], [0.0, 6.336, 4.112], [6.336, 0.0, 4.112], [0.0, 2.112, 4.112], [2.112, 4.224, 4.112], [4.224, 6.336, 4.112], [2.112, 0.0, 4.112], [4.224, 2.112, 4.112], [6.379, 4.224, 6.209], [-0.01, 6.269, 6.26], [6.335, 0.0, 6.317], [-0.01, 2.18, 6.26], [2.067, 4.224, 6.257], [4.236, 6.326, 6.297], [2.114, 0.0, 6.284], [4.236, 2.123, 6.297], [-0.006, 4.224, 6.247], [2.111, 6.339, 6.261], [0.004, 0.0, 6.279], [2.111, 2.109, 6.261], [4.22, 4.224, 6.284], [6.335, 6.332, 6.265], [4.222, 0.0, 6.268], [6.335, 2.116, 6.265], [0.04, 4.224, 8.885], [2.11, 6.361, 8.293], [0.037, 0.0, 8.294], [2.11, 2.087, 8.293], [4.145, 4.224, 8.298], [6.347, 6.442, 8.3], [4.197, 0.0, 8.311], [6.347, 2.007, 8.3], [4.241, 6.309, 8.465], [2.107, 0.0, 8.463], [4.241, 2.139, 8.465], [-0.008, 2.107, 8.392], [6.345, 0.0, 8.49], [-0.008, 6.341, 8.392], [2.131, 4.224, 8.414], [6.349, 4.224, 8.341], [-0.069, 4.222, 10.537]], "held_atoms": [0, 1, 2, 3, 4, 5, 6, 7, 8, 9, 10, 11, 12, 13, 14, 15, 16, 17, 18, 19, 20, 21, 22, 23, 24, 25, 26, 27, 28, 29, 30, 31], "kicked_atoms": [52, 63], "direction_of_the_kick": [0, 0, 1], "moves_of_over_0.2_Å_by_the_end_of_the_trial_at_12.45_eV": {"Ti 48": [0.26, 0.0, 0.43], "Ti 52": [0.09, 0.0, 4.9], "O 63": [-1.02, 0.0, 3.78], "O 64": [1.05, 0.0, 0.3]}}, "run_times": ["r²SCAN relaxation in VASP (65 atoms): 1,278 s on 32 vCPUs (AMD EPYC).", "single point in VASP (r²SCAN), 7 runs (63 to 65 atoms): 172 to 789 s each on 32 vCPUs (AMD EPYC, Intel Xeon).", "single points of a free atom or molecule in VASP, in several spin states (r²SCAN), 4 runs (2 atoms): 165 to 398 s each on 16 vCPUs (AMD EPYC, Intel Xeon).", "a leg of a r²SCAN trajectory in VASP, 16 runs (65 atoms): 789 to 9,864 s each on 32 vCPUs (AMD EPYC, Intel Xeon).", "single points in VASP (r²SCAN, r²SCAN+rVV10, PBEsol, RPBE), 2 runs (63 to 65 atoms): 255 to 296 s each on 32 vCPUs (AMD EPYC, Intel Xeon).", "single points of a free atom or molecule in VASP, in several spin states (r²SCAN, r²SCAN+rVV10, PBEsol, RPBE) (2 atoms): 652 s on 16 vCPUs (AMD EPYC).", "r²SCAN single point in VASP, with Bader's charges by critic2 (65 atoms): 216 s on 32 vCPUs (AMD EPYC)."]}